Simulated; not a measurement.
{"formula": "SrTe2F10", "space_group": "C2/c", "property": "lattice thermal conductivity", "of": {"temperature_K": 300}, "method": {"name": "the phonons' Boltzmann equation with three-phonon, four-phonon and isotope scattering, and wave-like tunnelling between branches, on forces from r²SCAN+rVV10", "program": "The DFT code, phono3py 4.13 and FourPhonon 1.3, with our own scripts for the force constants", "known_error": "In our tests near 300 K, some in PBEsol, crystals that were too anharmonic for this method or had imaginary modes came out at 0.3 to 4 times the measured value."}, "notes": ["The crystal is taken as perfectly ordered, and any mixing of its elements on one kind of site, as in a solid solution, would usually lower the conductivity, and greatly if their masses differ widely.", "An element's sites are numbered in the order in which the structure lists them.", "Wavevectors q are in the reciprocal axes of the conventional cell.", "The values leave out spin–orbit coupling.", "The remaining notes are on the crystal's structure and ground state.", "The gap of a halide in r²SCAN+rVV10 is typically 25 to 35% too narrow, by our tests."], "caution": "Some of these results are doubtful; see the notes after them.", "structure": {"cell": {"a": 16.938, "b": 4.642, "c": 9.758, "beta": 110.91}, "sites": [["Sr", "4e", 0, 0.0509, 0.25], ["Te", "8f", 0.1578, 0.4648, 0.5598], ["F", "8f", 0.0587, 0.251, 0.5502], ["F", "8f", 0.0692, 0.4181, 0.8636], ["F", "8f", 0.1055, 0.2657, 0.1567], ["F", "8f", 0.1653, 0.1006, 0.4532], ["F", "8f", 0.2019, 0.2629, 0.7459]], "relaxed_in": "r²SCAN+rVV10", "starting_structure": "a calculated one from the Open Quantum Materials Database"}, "values": {"conductivity_W_per_m_K": null}, "ground_state": {"method": "r²SCAN+rVV10", "program": "dft", "energy_above_hull_meV_per_atom": 0, "magnetic_order": "none"}, "notes_on_the_results": {"notes": ["The conductivity isn't settled, since at 300 K the calculated widths of its phonons are on average 8.7% of their frequencies, and we trust this perturbation theory only up to 8%. The fitted force constants give no imaginary phonon.", "Much of the heat would pass by tunnelling between modes, which this method overestimates in a crystal of weakly bound layers, chains or molecules. The solution itself came to 0.74 W/(m K), as a mean over directions. That and the figures below may be far off, and count as no values. In our tests, crystals that were too anharmonic mostly came out at 0.4 to 0.9 times their measured conductivities, but CuI at 4 times. The force constants were fitted to the forces in 70 randomly displaced supercells, with Born charges found by perturbation theory with r²SCAN.", "By direction, the solution came to 0.67 W/(m K) along a, 0.77 along b and 0.77 along c, and its principal values are 0.66, 0.77 and 0.79. The lowest lies 4° from a. The lowest isn't settled, since much of it is tunnelling between modes, which this method overestimates across weakly bound layers or chains.", "The heat capacity is 2.56 MJ/(m³ K). In displacements as large as classical thermal motion's, the cubic forces are 17% of the harmonic ones. The strongest bonds set that figure, which says little of a loosely held atom. Over all the modes, most of which carry little heat, the phonons' widths are on average 8.7% of their frequencies. Four-phonon collisions make 22% of the scattering of those that carry the heat.", "Half of the heat is carried by phonons below 45 cm⁻¹, and nine tenths below 471, in a spectrum that reaches 633 and whose widest gap runs from 302 to 336. Half is carried by free paths of over 1.6 nm, in modes that hold 1.6% of the heat capacity. Half is carried by phonons that are faster than 1.6 km/s, and half by those that live longer than 1.1 ps. These medians follow whichever modes still carry the heat, so more scattering can raise them.", "By frequency, in steps of 100 cm⁻¹ from zero, the shares of the heat are 66, 10, 8, 2, 5 and 8%, with 2% above 600. By branch, counted from the lowest at each wavevector, the first 6 carry 16, 18, 16, 4, 2 and 2%, and the other 72 together 42%.", "These are the 8 modes with the largest shares of the heat on this mesh of 270 wavevectors, each with its number of equivalent wavevectors, its frequency, speed and lifetime, and their joint share: branch 3 at q = (0, 1/9, 0), ×2, 31 cm⁻¹, 3.8 km/s, 4.7 ps, 3.5%; branch 3 at q = (0, 0, 1/5), ×2, 23 cm⁻¹, 3.0 km/s, 5.7 ps, 2.3%; branch 3 at q = (1/3, 0, 0), ×2, 24 cm⁻¹, 3.2 km/s, 5.3 ps, 2.2%; branch 1 at q = (0, 0, 1/5), ×2, 14 cm⁻¹, 2.2 km/s, 10 ps, 2.1%; branch 2 at q = (1/3, 0, 0), ×2, 15 cm⁻¹, 2.0 km/s, 12 ps, 1.9%; branch 3 at q = (1/3, 1/9, 0), ×4, 38 cm⁻¹, 3.1 km/s, 2.2 ps, 1.8%; branch 2 at q = (1/3, 0, −1/5), ×2, 14 cm⁻¹, 1.7 km/s, 12 ps, 1.6%; branch 3 at q = (1/3, 0, −1/5), ×2, 27 cm⁻¹, 3.1 km/s, 3.4 ps, 1.5%. The modes nearest Γ also stand for the longer waves that the mesh misses, so their shares, and those of the lowest frequencies, depend on the mesh. The four-phonon rates are sampled at random, so the lifetime and share of a mode that is scattered mostly that way can be far off.", "It would be 15% higher without four-phonon scattering, the same with one isotope of each element, and the same by relaxation times. Tunnelling between modes gives 55% of it, or 0.41 W/(m K), which is left out of the shares of the heat above. Our own correction for the longest sound waves, which phono3py's mesh samples poorly, gives 6% of the conductivity. In grains of 100 nm, whose walls scatter every phonon, it is 0.72 W/(m K), or 97% as much. That includes 0.41 W/(m K) of tunnelling, which was calculated again with the walls' scattering added to the modes' widths. Of the heat in those grains, tunnelling aside, half is carried below 50 cm⁻¹ and nine tenths below 480, and the lowest three branches carry 47%. Tunnelling isn't calculated again for the mean values without four-phonon scattering and with one isotope of each element, but is held at 0.41 W/(m K).", "By the fitted force constants, the lowest optical mode at Γ is 44 cm⁻¹, with 45% of its kinetic energy on Te, 39% on F (12% on F4 and 10% on F2) and 15% on Sr; and the lowest mode of the waves that double the cell, at q = (1, 0, 1/2), is 31 cm⁻¹, with 49% of its kinetic energy on Te, 39% on F and 13% on Sr. Under 40 cm⁻¹ the fit can be off by tens of cm⁻¹, and can hide a weak instability. A mode can be low because its atoms are heavy, so these shares needn't show which atom is held most loosely.", "At 300 K its phonons are strongly damped. Heat then also shifts their frequencies, which is left out, and can change the value by a third or more.", "A separate calculation of its harmonic spectrum, by frozen waves, found no imaginary mode at its own wavevectors."]}, "run_times": {"this_property": ["Drawing of randomly displaced supercells: 4 s on 4 vCPUs (AMD EPYC).", "r²SCAN+rVV10 single point, 74 runs: from 11 s (78 atoms, 4 k-points) to 45 s (130 atoms, 8 k-points) on 16 vCPUs, summing to 24 min.", "r²SCAN DFPT permittivity and Born charges with their ground state (26 atoms, 36 k-points, further k-points of its own for the field's response): 22 s on 16 vCPUs (AMD EPYC).", "phono3py and FourPhonon, phonon Boltzmann transport with three-phonon scattering and randomly sampled four-phonon processes, after a fit of force constants to given forces (26 atoms, 270 three-phonon q-points): 7.5 min on 16 vCPUs (AMD EPYC).", "Together these used 8.4 vCPU-hours."]}}